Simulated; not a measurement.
{"formula": "CaLa2B10O19", "space_group": "C2", "property": "spin–orbit splittings at the band edges", "method": {"name": "r²SCAN with spin–orbit coupling", "program": "dft", "known_error": "In our tests on 11 semiconductors with no atom heavier than tellurium, r²SCAN's split-off energies were typically 5% under the measured ones (in Carrier and Wei, arXiv:cond-mat/0403409), while its gaps are usually too narrow, and its spin splittings have had only one test against measurement (Sakano et al., arXiv:1205.3005)."}, "notes": ["The bands, and so the gap, were made self-consistent with spin–orbit coupling, with no atom moved.", "Coordinates of k are in the reciprocal axes of the conventional cell.", "The remaining notes are on the crystal's structure and ground state.", "The gap in r²SCAN is typically 20 to 30% too narrow, by our tests."], "values": {"r²SCAN_gap_without_the_coupling_eV": 5.37, "r²SCAN_gap_with_the_coupling_eV": 5.32, "valence_top_at": "near k = (0.04, 0, 0)", "conduction_bottom_at": "near k = (0.75, 0, 0.17)", "valence_spin_splitting_meV": 1, "valence_spin_splitting_coefficient_α_eV_Å": "under 0.05", "conduction_spin_splitting_meV": 10, "conduction_spin_splitting_coefficient_α_eV_Å": "under 0.05"}, "measured": ["Measured: band gap 8.3 eV."], "structure": {"cell": {"a": 11.047, "b": 6.572, "c": 9.117, "beta": 91.44}, "sites": [["Ca", "2a", 0, -0.0036, 0], ["La", "4c", 0.1626, 0.184, 0.6417], ["B", "4c", 0.0383, 0.5083, 0.3383], ["B", "4c", 0.0663, 0.877, 0.3735], ["B", "4c", 0.1152, 0.7452, 0.7705], ["B", "4c", 0.1726, 0.1973, 0.2916], ["B", "4c", 0.2324, 0.2059, 0.0284], ["O", "2b", 0, 0.9502, 0.5], ["O", "4c", 0.0164, 0.8937, 0.7539], ["O", "4c", 0.0707, 0.3087, 0.3659], ["O", "4c", 0.0728, 0.5389, 0.723], ["O", "4c", 0.1104, 0.6628, 0.3871], ["O", "4c", 0.1451, 0.1837, 0.1354], ["O", "4c", 0.1488, 0.7397, 0.9273], ["O", "4c", 0.1772, 0.997, 0.363], ["O", "4c", 0.1944, 0.1854, 0.8885], ["O", "4c", 0.2165, 0.8092, 0.6809]], "relaxed_in": "r²SCAN", "starting_structure": "a measured one from the Crystallography Open Database"}, "ground_state": {"method": "r²SCAN", "program": "dft", "energy_above_hull_meV_per_atom": 0, "magnetic_order": "none"}, "notes_on_the_results": {"notes": ["Without the coupling, neither edge is a threefold level that lies clear of the other bands, so no split-off energy is given.", "Spins at the valence edge: the band's two branches lie within 1 meV of each other. Near Γ they have no splitting that is linear in k, or one with a coefficient under 0.05 eV Å.", "Spins at the conduction edge: the band's two branches lie 9.6 meV apart. The edge lies 0.181 Å⁻¹ from the zone-boundary point k = (1, 0, 0), where time reversal makes them meet, and 2.5 meV lower than the band there. Near that point they have no splitting that is linear in k, or one with a coefficient under 0.05 eV Å."]}, "run_times": {"this_property": ["r²SCAN+SOC single point with band energies (32 atoms, 36 k-points, with a search for the band edges): 6.8 min on 16 vCPUs (AMD EPYC)."]}}